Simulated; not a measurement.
{"subject": "InAlP₂ with Si on 6.25% of the Al sites (6.8×10²⁰ cm⁻³)", "series": ["Dopants on 6.25% of the Al sites of InAlP₂ (6.8×10²⁰ cm⁻³)", "Si on Al in InAlP₂"], "host": {"name": "InAlP₂", "space_group": "P-4m2", "conventional_vectors_ang": {"a": [0.0, -4.016, 0.0], "b": [4.016, 0.0, 0.0], "c": [0.0, 0.0, 5.694]}, "about": "Its lattice was relaxed beforehand in our DFT code, with r²SCAN. It's an ordered model of an alloy whose real crystals are usually disordered.", "conduction_edge_at": "M", "valence_edge_at": "Γ"}, "cell": {"about": "One neutral dopant in a periodic cell with the undoped lattice, so the dopants form an ordered array, all of them substitutional, with no pairs, clusters or compensating defects. It doesn't show whether so much can be dissolved, or how much of it would be active in a real sample. In particular, one neutral dopant can't form a negative DX centre by taking another's electron.", "formula": "In16Al15P32Si", "nearest_dopants_apart_ang": 11.4, "vectors_ang": [[0.0, 0.0, -11.388], [8.033, 8.033, 5.694], [8.033, -8.033, -5.694]]}, "structure": {"method": "r²SCAN in VASP 6.6.1 (our patched build), on a k-mesh of 3×3×3, through Γ, with our own optimiser. PBEsol first relaxed 6 starts with no symmetry in a cell of 64 atoms: the dopant on its site, with its neighbours moved out or in, with a bond broken in either of two ways, and shaken. r²SCAN then relaxed the lowest few there, each with the symmetry that it nearly had, and the best once more with no symmetry and a bond stretched. A form with less symmetry is taken only if it's lower by about 0.03 eV. In r²SCAN, a dopant whose valence differs from the replaced atom's began with a moment, and unless one is given lost it, or was lower without it. A hybrid's own relaxation, which wasn't run, might trap a carrier that this leaves free.", "site": "Al site, beside 4 P", "point_group": "-42m", "keeps_the_site's_symmetry": true, "dopant's_move_ang": 0.0, "bonds_ang": ["P 2.307", "P 2.307", "P 2.307", "P 2.307"], "the_replaced_atom's_bonds_ang": ["P 2.389", "P 2.389", "P 2.389", "P 2.389"], "atoms_near_the_dopant_ang": ["Si 0.000 0.000 0.000", "P -1.937 0.000 -1.253", "P 0.000 -1.937 1.253", "P 1.937 0.000 -1.253", "P 0.000 1.937 1.253", "Al 4.007 0.000 0.020", "Al -4.007 0.000 0.020", "Al 0.000 4.007 -0.020", "Al 0.000 -4.007 -0.020", "In -1.990 -2.021 -2.839", "In 1.990 -2.021 -2.839", "In -1.990 2.021 -2.839", "In 1.990 2.021 -2.839", "In -2.021 -1.990 2.839", "In 2.021 -1.990 2.839", "In -2.021 1.990 2.839", "In 2.021 1.990 2.839"]}, "lattice_strain": {"method": "r²SCAN in VASP 6.6.1 (our patched build): the doped cell's stress, less the undoped cell's and corrected for the plane waves' cutoff and the forces left on its atoms, over the host's stiffness. This is the strain that would free the cell, to first order, averaged over the dopant's orientations. It includes the free carriers' own effect. The bands below are at the undoped lattice, and the gap's further change is the undoped host's under this strain, in r²SCAN.", "known_error": "Against measured lattices, for 17 dopants in Si, Ge, diamond, GaAs, GaSb and two oxides, the median error in the strain over the dopants' density was 0.25 Å³, or 9%, with every sign right, which passed our check. In those oxides, Nb's in SrTiO₃ was 1% too large, and Sn's in In₂O₃ 37% too small. It has no layered host. ", "mean_linear_strain_percent": -0.123, "by_axis_percent": {"across c": -0.262, "along c": 0.155}, "linear_strain_over_the_dopants'_density_ang3": -1.81, "gap's_further_change_eV": -0.021}, "bands": {"method": "Each method is a self-consistent run in VASP 6.6.1 (our patched build) on the structure above, with a Gaussian smearing of 0.08 eV and no spin–orbit coupling. Our own script unfolds its orbitals by projecting them on the host's Bloch states. A doped cell's band edge is where most of the weight of the host's edge state has gone, so the dopant's own states may lie in the gap beyond it. Where the dopant splits degenerate states, an edge or valley is the mean of those that fold onto one k-point of the cell. Changes are from the same cell with no dopant, and an edge's own shift is against the mean potential at the cores of the host's atoms beyond the dopant's neighbours. A share on an atom is that of the weight within all the atoms' spheres. Carriers count as free where over half of their orbital (or 35%, if that gives a whole number of them) lies on the host's few states nearest the edge, or nearly all on its nearest dozen, and the edge itself holds some. Two filled orbitals that share one such state evenly count as one. The plane waves reach 330 eV, with the PAW files Al_GW, In_d_GW, P_GW and Si_GW. The undoped host's Fermi surface for that many carriers comes from fine k-meshes of its primitive cell, in the same method, at 0 K, and gives the rigid bands' values. The unfolded band's shift and slope at 4 pairs of k-points then give the values with the dopant, and those with the same carriers in a uniform background in its place. Those points lie away from the array's Bragg planes, on HSE06's surface for the nearest of 0.5, 1, 2 or 3 carriers in the cell. An ordered array also slows an orbital just by mixing in the host's states that it folds nearby, as a random alloy wouldn't. So the slope is divided by that which the same mixture of up to 14 of the nearest would have in the rigid bands. The Fermi level and the edges keep the array's repulsion between those states, except among nearly level ones, whose mean is taken. The optical mass is ne²/ε₀ωp², with ωp unscreened, so a measured plasma edge lies lower by about √ε∞. It has no enhancement by phonons. None of these functionals has the carriers' dynamical screening, which narrows a real doped crystal's gap, and only the hybrid has part of their exchange.", "known_error": "The masses missed our check against measured plasma energies: for 10 pairs of host and dopant, HSE06's median error was 32%, and the meta-GGAs' 19 to 34%. In HSE06, Mo in In₂O₃ got no mass, and counts as a miss. P in Ge was within 1%, Sn in In₂O₃ about 10% too light, C in GaAs 45% too heavy, and Nb in SrTiO₃ 65% too light. Two labs' masses for Al in ZnO themselves differ by a factor of 1.8. The rise of the absorption edge, or of the Fermi level over the valence edge, missed our check: for 10 donors in oxides and GaN, HSE06's was always above the measured one, by a median of 0.24 eV, or 82%, and the meta-GGAs' by 0.23 to 0.29 eV. It had the right order in 39 of the 41 pairs of one lab's samples that differ by over 0.05 eV. The gap's narrowing by carriers missed our check: for Si in β-Ga₂O₃ and Zn in GaAs, HSE06 gave only about 12% of that inferred from measurements, and the meta-GGAs about 5%. In our tests on F in ZnO and Al in Si, a cutoff of 620 eV with finer grids moved the meta-GGAs' change of gap, Fermi level and mass by at most 1%. For Al in 54 atoms of Si, a finer k-mesh moved HSE06's by 3%, 1% and under 1%. The array's shape matters. For 147 dopants in two shapes of cell, scaled to one concentration, r²SCAN's change of gap differed by a median of 0.012 eV (28% of it), and for one in ten by over 0.04 eV, or more than its own size. Between two shapes of cell, for 120 donors and acceptors in r²SCAN, the dopant's effect on the Fermi level differed by a median of 0.006 eV (2% of its depth), and for one in ten by over 0.04 eV (9%). Its effect on the mass differed by under 4% of the mass for nine in ten. ", "HSE06, a screened hybrid": {"k_mesh": "2×2×2, shifted off Γ", "spin": "It was run without spin.", "outcome": "Each dopant gives 1 free electron to the host's conduction band, or 6.8×10²⁰ cm⁻³.", "undoped_gap_eV": 2.267, "gap_change_eV": -0.034, "conduction_edge": {"shift_eV": -0.062, "weight_kept_percent": 98, "on_the_dopant_percent": 2.8}, "valence_edge": {"shift_eV": -0.028, "weight_kept_percent": 99, "on_the_dopant_percent": 0.4}, "next_valleys": [{"band": "conduction", "at": "0.21 of the way from Γ to Z", "from_the_edge_when_undoped_eV": 0.135, "change_eV": -0.044}, {"band": "conduction", "at": "R", "from_the_edge_when_undoped_eV": 0.323, "change_eV": 0.002}], "free_electrons": {"with_the_dopant": {"fermi_level_above_the_valence_edge_eV": 2.483, "optical_mass_in_electron_masses": 0.451, "unscreened_plasma_energy_eV": 1.44}, "undoped_in_a_uniform_background": {"gap_change_eV": -0.042, "fermi_level_above_the_conduction_edge_eV": 0.309, "optical_mass_in_electron_masses": 0.412, "unscreened_plasma_energy_eV": 1.51}, "undoped_with_rigid_bands": {"fermi_level_above_the_conduction_edge_eV": 0.297, "optical_mass_in_electron_masses": 0.426, "optical_mass_by_axis": {"across c": 0.48, "along c": 0.348}, "unscreened_plasma_energy_eV": 1.48, "states_at_the_fermi_level_per_eV_cm3": 4.6e+21}}, "band_at_the_fermi_surface": {"slope_over_the_undoped_band's": 0.95, "at_each_pair_of_k_points": [0.88, 0.9, 0.91, 1.05], "with_only_the_seven_nearest_put_down_to_the_array": 0.92, "with_the_array's_own_slowing": 0.88, "weight_kept_percent": 86, "on_the_dopant_percent": 5.9, "mostly_in_its_shell": "p", "on_the_replaced_atom_when_undoped_percent": 1.3}}, "r²SCAN, a meta-GGA": {"k_mesh": "5×5×5, through Γ", "spin": "It was run without spin.", "outcome": "Each dopant gives 1 free electron to the host's conduction band, or 6.8×10²⁰ cm⁻³.", "undoped_gap_eV": 1.919, "gap_change_eV": -0.022, "conduction_edge": {"shift_eV": -0.05, "weight_kept_percent": 98, "on_the_dopant_percent": 3.0}, "valence_edge": {"shift_eV": -0.029, "weight_kept_percent": 99, "on_the_dopant_percent": 0.3}, "next_valleys": [{"band": "conduction", "at": "0.21 of the way from Γ to Z", "from_the_edge_when_undoped_eV": 0.133, "change_eV": -0.04}, {"band": "conduction", "at": "R", "from_the_edge_when_undoped_eV": 0.264, "change_eV": -0.01}], "free_electrons": {"with_the_dopant": {"fermi_level_above_the_conduction_edge_eV": 0.215, "fermi_level_above_the_valence_edge_eV": 2.112, "optical_mass_in_electron_masses": 0.472, "unscreened_plasma_energy_eV": 1.41}, "undoped_in_a_uniform_background": {"gap_change_eV": -0.01, "fermi_level_above_the_conduction_edge_eV": 0.267, "optical_mass_in_electron_masses": 0.423, "unscreened_plasma_energy_eV": 1.49}, "undoped_with_rigid_bands": {"fermi_level_above_the_conduction_edge_eV": 0.264, "optical_mass_in_electron_masses": 0.425, "optical_mass_by_axis": {"across c": 0.497, "along c": 0.33}, "unscreened_plasma_energy_eV": 1.49, "states_at_the_fermi_level_per_eV_cm3": 4.8e+21}, "rigid_bands'_change_with_spin_orbit_coupling": {"fermi_level's_depth_eV": 0.024, "optical_mass_percent": 1}}, "band_at_the_fermi_surface": {"slope_over_the_undoped_band's": 0.9, "at_each_pair_of_k_points": [0.83, 0.86, 0.87, 1.0], "with_only_the_seven_nearest_put_down_to_the_array": 0.86, "with_the_array's_own_slowing": 0.83, "weight_kept_percent": 83, "on_the_dopant_percent": 6.6, "mostly_in_its_shell": "p", "on_the_replaced_atom_when_undoped_percent": 1.2}}, "TASK, a meta-GGA made for band gaps": {"k_mesh": "5×5×5, through Γ", "spin": "It was run without spin.", "outcome": "Each dopant gives 1 free electron to the host's conduction band, or 6.8×10²⁰ cm⁻³.", "undoped_gap_eV": 2.309, "gap_change_eV": -0.029, "conduction_edge": {"shift_eV": -0.058, "weight_kept_percent": 99, "on_the_dopant_percent": 0.6}, "valence_edge": {"shift_eV": -0.029, "weight_kept_percent": 99, "on_the_dopant_percent": 0.3}, "next_valleys": [{"band": "conduction", "at": "0.21 of the way from Γ to Z", "from_the_edge_when_undoped_eV": 0.373, "change_eV": -0.059}, {"band": "conduction", "at": "R", "from_the_edge_when_undoped_eV": 0.367, "change_eV": -0.022}], "free_electrons": {"with_the_dopant": {"fermi_level_above_the_valence_edge_eV": 2.632, "optical_mass_in_electron_masses": 0.528, "unscreened_plasma_energy_eV": 1.33}, "undoped_in_a_uniform_background": {"gap_change_eV": -0.02, "fermi_level_above_the_conduction_edge_eV": 0.422, "optical_mass_in_electron_masses": 0.472, "unscreened_plasma_energy_eV": 1.41}, "undoped_with_rigid_bands": {"fermi_level_above_the_conduction_edge_eV": 0.423, "optical_mass_in_electron_masses": 0.469, "optical_mass_by_axis": {"across c": 0.539, "along c": 0.372}, "unscreened_plasma_energy_eV": 1.41, "states_at_the_fermi_level_per_eV_cm3": 4.7e+21}}, "band_at_the_fermi_surface": {"slope_over_the_undoped_band's": 0.89, "at_each_pair_of_k_points": [0.82, 0.84, 0.88, 0.97], "with_only_the_seven_nearest_put_down_to_the_array": 0.86, "with_the_array's_own_slowing": 0.84, "weight_kept_percent": 89, "on_the_dopant_percent": 6.7, "mostly_in_its_shell": "p", "on_the_replaced_atom_when_undoped_percent": 1.0}, "notes": ["This method puts another state lowest at the conduction edge's k-point than the others do, so its edge and its change of gap are that state's."]}, "LAK, a meta-GGA made for gaps and bonding": {"k_mesh": "5×5×5, through Γ", "spin": "It was run without spin.", "outcome": "Each dopant gives 1 free electron to the host's conduction band, or 6.8×10²⁰ cm⁻³.", "undoped_gap_eV": 2.322, "gap_change_eV": -0.021, "conduction_edge": {"shift_eV": -0.049, "weight_kept_percent": 97, "on_the_dopant_percent": 3.3}, "valence_edge": {"shift_eV": -0.028, "weight_kept_percent": 99, "on_the_dopant_percent": 0.3}, "next_valleys": [{"band": "conduction", "at": "0.21 of the way from Γ to Z", "from_the_edge_when_undoped_eV": 0.137, "change_eV": -0.054}, {"band": "conduction", "at": "R", "from_the_edge_when_undoped_eV": 0.323, "change_eV": -0.019}], "free_electrons": {"with_the_dopant": {"fermi_level_above_the_conduction_edge_eV": 0.179, "fermi_level_above_the_valence_edge_eV": 2.48, "optical_mass_in_electron_masses": 0.541, "unscreened_plasma_energy_eV": 1.32}, "undoped_in_a_uniform_background": {"gap_change_eV": 0.001, "fermi_level_above_the_conduction_edge_eV": 0.247, "optical_mass_in_electron_masses": 0.459, "unscreened_plasma_energy_eV": 1.43}, "undoped_with_rigid_bands": {"fermi_level_above_the_conduction_edge_eV": 0.248, "optical_mass_in_electron_masses": 0.458, "optical_mass_by_axis": {"across c": 0.532, "along c": 0.358}, "unscreened_plasma_energy_eV": 1.43, "states_at_the_fermi_level_per_eV_cm3": 5.2e+21}}, "band_at_the_fermi_surface": {"slope_over_the_undoped_band's": 0.85, "at_each_pair_of_k_points": [0.75, 0.8, 0.78, 0.99], "with_only_the_seven_nearest_put_down_to_the_array": 0.78, "with_the_array's_own_slowing": 0.73, "weight_kept_percent": 72, "on_the_dopant_percent": 9.2, "mostly_in_its_shell": "p", "on_the_replaced_atom_when_undoped_percent": 1.4}}}, "run_times": ["PBEsol relaxation of a doped cell in VASP, 6 runs (64 atoms): 207 to 402 s each on 8 vCPUs (AMD EPYC).", "r²SCAN relaxation of a doped cell in VASP, 2 runs (64 atoms): 1,075 to 3,339 s each on 32 vCPUs (Intel Xeon).", "r²SCAN bands of the doped cell in VASP (64 atoms): 1,175 s on 32 vCPUs (Intel Xeon).", "r²SCAN stress of the doped cell in VASP (64 atoms): 1,794 s on 32 vCPUs (AMD EPYC).", "r²SCAN stress of the undoped cell in VASP (64 atoms): 1,398 s on 32 vCPUs (AMD EPYC).", "r²SCAN bands of the undoped cell in VASP (64 atoms): 928 s on 32 vCPUs (Intel Xeon).", "r²SCAN bands of the undoped cell with carriers in a uniform background in VASP (64 atoms): 968 s on 32 vCPUs (Intel Xeon).", "TASK bands of the doped cell in VASP (64 atoms): 1,189 s on 32 vCPUs (AMD EPYC).", "TASK bands of the undoped cell in VASP (64 atoms): 1,094 s on 32 vCPUs (Intel Xeon).", "TASK bands of the undoped cell with carriers in a uniform background in VASP (64 atoms): 1,120 s on 32 vCPUs (AMD EPYC).", "LAK bands of the doped cell in VASP (64 atoms): 1,368 s on 32 vCPUs (Intel Xeon).", "LAK bands of the undoped cell in VASP (64 atoms): 1,363 s on 32 vCPUs (AMD EPYC).", "LAK bands of the undoped cell with carriers in a uniform background in VASP (64 atoms): 1,337 s on 32 vCPUs (AMD EPYC).", "HSE06 bands of the doped cell in VASP (64 atoms): 7,559 s on 32 vCPUs (AMD EPYC).", "HSE06 bands of the undoped cell in VASP (64 atoms): 7,616 s on 32 vCPUs (Intel Xeon).", "HSE06 bands of the undoped cell with carriers in a uniform background in VASP (64 atoms): 6,485 s on 32 vCPUs (AMD EPYC)."]}